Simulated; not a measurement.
{"subject": "Diffusion of one Ag adatom at an A step (with a square microfacet) of fcc Co(111)", "series": ["Adatoms at an A step (with a square microfacet) of fcc Co(111), in which the adatom changes", "Ag adatoms at an A step (with a square microfacet) of metals' close-packed faces, in which the substrate's metal changes"], "substrate": "The cell has Co₈₀ and one adatom, in 10.06 × 10.37 Å at 90°, and is 24.0 Å high. It was cut from the fcc crystal (a = 3.557 Å in RPBE), with close-packed rows along x, and its lowest 40 atoms are held. The slab is the vicinal (3 2 2) face, whose straight steps have no kinks and lie only four or five rows apart. In RPBE the slab's moments of over 0.3 μB are all parallel. The clean slab was relaxed in each semilocal method, also from one random shake, which found nothing lower by over 0.02 eV. No other reconstruction was tried, whatever the real face does.", "method": {"RPBE": "Plane-wave PAW in the DFT code, with a cutoff of 420 eV (the middle of a smooth one), 3 × 3 k-points centred on Γ, Gaussian smearing of 0.15 eV extrapolated to zero, and a dipole correction. Spin is collinear, with a free moment. Each site and saddle is converged to 0.03 eV/Å on DFT's own forces, and each saddle's DFT curvature along its path is negative or nearly zero, unless a doubt says otherwise. Forces had an SCF tolerance of 1e-6 eV an atom, which is looser than the default. Each energy had the default, and the program's search for lower electronic states. In a magnetic slab that search keeps the order of the slab's moments.", "r²SCAN+rVV10": "Converged in the same way at its own lattice constant (-1.5%), with a cutoff of 510 eV. Its points began at RPBE's, and it had no search of its own for other sites or paths.", "search": "The learned potential PET-OMat-S v1.0.0, corrected to this case's 41 RPBE points, proposed the structures. From 17 unlike places it found 5 sites and traced 4 paths between sites, and 3 exchanges with one surface atom, of which DFT followed the lowest if it came within about 0.6 eV of the hops. Every energy here is DFT's, but which sites a saddle joins, and the stability of each point in other directions, rest on that corrected potential.", "left_out": "The energies have no zero-point or thermal part, and no spin–orbit coupling. The cell is neutral, and the surface has no defects but those named."}, "known_errors": ["Against 5 measured barriers along steps, r²SCAN+rVV10's median error is 35% (0.27 eV), and against 10 measured Ehrlich–Schwoebel barriers it is 0.15 eV (120% of their mean size), with 0.68 eV the worst. PBEsol's are 39% and 136%, and RPBE's 30% and 98%. Always guessing the median measured value would err by 18% and 0.05 eV (44%), so both miss our marks. It was noticed afterwards that one measured descent probably counts from a trap at the step's brink. Counted so, r²SCAN+rVV10's median error falls to 0.10 eV (85%), which still misses. Real steps have kinks, at which descent can be easier. On flat faces, mostly of metals, r²SCAN+rVV10's barriers have a median error of 26% against 87 measurements, which misses our mark of 20%.", "Against 26 measured adsorption energies of metal atoms, nearly all on metals, r²SCAN+rVV10's median error is 26% (0.53 eV; always guessing the measured median gives 15%), and it binds too strongly in 21. That misses our mark of 10%.", "A harder search from other starts, begun on another potential, was made for 7 random cases of this sort (1 slower one had not ended, and may do worse). It changed none of 27 barriers by over 0.03 eV, and 1 more had a value in only one of the searches. Rearranged structures are only met by chance, and it met one over 0.1 eV below the usual search's lowest in none of those cases.", "In 4 random cases at steps, one more layer with a finer k-mesh and more vacuum changed barriers by a mean of 0.02 eV (4% of their mean size) and at most 0.05 eV, and adsorption energies by a mean of 0.01 eV (1% or less of their mean size) and at most 0.01 eV. It changed one case's Ehrlich–Schwoebel barriers by more, from +0.09 to -0.06 eV by a hop, and from -0.07 to -0.16 by exchange. Wider terraces weren't tried. "], "meanings": "An adsorption energy is from the clean slab and the free atom, and is negative where the atom binds. The terrace's hop runs along the step, between the first and second rows behind the edge's own. A barrier for descending counts from the lowest site at the brink, or from the terrace's if the brink has none. An Ehrlich–Schwoebel barrier is the descent's saddle less that of the terrace's hop. In an exchange the adatom takes the place of an atom of the edge, and pushes it out to the step's foot. Exchange on the terrace and along the foot isn't covered, though on some (100) faces it is the terrace's easier move.", "energies_eV": {"barrier for hopping on the terrace": {"RPBE": 0.042, "r²SCAN+rVV10": 0.048}, "barrier for hopping along the step's foot": {"RPBE": 0.133, "r²SCAN+rVV10": 0.166}, "barrier for descending by a hop": {"RPBE": 0.403, "r²SCAN+rVV10": 0.612}, "Ehrlich–Schwoebel barrier, by a hop": {"RPBE": 0.339, "r²SCAN+rVV10": 0.575}, "barrier for descending by exchange": {"RPBE": 0.687, "r²SCAN+rVV10": 0.607}, "Ehrlich–Schwoebel barrier, by exchange": {"RPBE": 0.623, "r²SCAN+rVV10": 0.57}, "energy at the step's foot, from the terrace": {"RPBE": -0.329, "r²SCAN+rVV10": -0.394}, "adsorption energy at the step's foot": {"RPBE": -2.324, "r²SCAN+rVV10": -3.233}}, "rates_per_second": {"about": "At 25, 100, 250 and 400 °C, for crossing one copy of that saddle from the site that its barrier counts from, by transition-state theory with no tunnelling or recrossing. Every method takes RPBE's prefactors, which treat the adatom alone, on a held slab, as a quantum harmonic oscillator. The prefactors haven't been checked against measurements, and an error of 0.1 eV in a barrier changes a rate 49-fold at 25 °C and 5.6-fold at 400 °C.", "hopping on the terrace": {"prefactor": "9.2e11, 9.2e11, 9.2e11, 9.2e11 (from vibrations of 1.2, 1.4 and 3.6 THz at the site, and 1.7 and 3.7 THz across the saddle)", "RPBE": "1.8e11, 2.5e11, 3.6e11, 4.5e11", "r²SCAN+rVV10": "1.4e11, 2.1e11, 3.2e11, 4.0e11"}, "hopping along the step's foot": {"prefactor": "1.9e12, 1.9e12, 1.9e12, 1.9e12 (from vibrations of 1.6, 2.5 and 3.4 THz at the site, and 2.0 and 3.5 THz across the saddle)", "RPBE": "1.1e10, 3.1e10, 1.0e11, 2.0e11", "r²SCAN+rVV10": "3.0e9, 1.1e10, 4.9e10, 1.1e11"}, "descending by a hop": {"prefactor": "9.7e11, 9.7e11, 9.7e11, 9.7e11 (from vibrations of 1.2, 1.3 and 3.6 THz at the site, and 1.7 and 3.5 THz across the saddle)", "RPBE": "1.5e5, 3.5e6, 1.3e8, 9.3e8", "r²SCAN+rVV10": "4.4e1, 5.3e3, 1.2e6, 2.5e7"}, "descending by exchange": {"prefactor": "9.2e11, 9.2e11, 9.2e11, 9.2e11 (assumed to be that for hopping on the terrace, so these rates may be tenfold off or more)", "RPBE": "2.2e0, 4.8e2, 2.2e5, 6.6e6", "r²SCAN+rVV10": "5.1e1, 5.8e3, 1.3e6, 2.6e7"}}, "sites_and_saddles_in_RPBE": {"terrace site": {"nearest_neighbours_A": "2 Co at 2.65, 1 Co at 2.68", "distance_beyond_the_edge's_row_A": -2.77, "height_over_the_edge's_row_A": 2.25, "most_displaced_atom_of_the_slab": "Co, by 0.03 Å", "adatom's_Bader_charge_e": -0.01, "adatom's_Hirshfeld_moment_muB_along_the_top_layer's": 0.01, "change_in_the_work_function_eV": -0.4, "atoms_around_the_adatom_A": "Ag 0.00 0.00 0.00; Co -1.28 -1.08 -2.05; Co 1.28 -1.08 -2.05; Co 0.00 1.07 -2.46; Co 0.00 -3.14 -1.64; Co -2.51 1.05 -2.45; Co 2.52 1.06 -2.45"}, "saddle on the terrace": {"energy_over_the_terrace_site_eV": 0.042, "nearest_neighbours_A": "1 Co at 2.59, 1 Co at 2.60, 1 Co at 3.03, 1 Co at 3.10", "distance_beyond_the_edge's_row_A": -3.21, "height_over_the_edge's_row_A": 2.26, "most_displaced_atom_of_the_slab": "Co, by 0.05 Å", "adatom's_Bader_charge_e": 0.0, "adatom's_Hirshfeld_moment_muB_along_the_top_layer's": 0.0, "change_in_the_work_function_eV": -0.4, "adatom's_rough_share_of_the_motion_along_the_path": 0.99, "atoms_around_the_adatom_A": "Ag 0.00 0.00 0.00; Co -0.59 -1.54 -2.00; Co 0.70 0.65 -2.42; Co -1.81 0.62 -2.35; Co 1.92 -1.48 -1.93; Co -3.09 -1.50 -1.97; Co -0.57 2.76 -2.81; Co 0.69 -3.60 -1.58; Co 3.20 0.63 -2.39"}, "site at the brink": {"energy_over_the_terrace_site_eV": -0.022, "nearest_neighbours_A": "1 Co at 2.66, 2 Co at 2.67", "distance_beyond_the_edge's_row_A": -1.37, "height_over_the_edge's_row_A": 2.25, "most_displaced_atom_of_the_slab": "Co, by 0.03 Å", "adatom's_Bader_charge_e": -0.04, "adatom's_Hirshfeld_moment_muB_along_the_top_layer's": 0.0, "change_in_the_work_function_eV": -0.37, "atoms_around_the_adatom_A": "Ag 0.00 0.00 0.00; Co 0.00 -1.82 -1.94; Co 1.27 0.30 -2.33; Co -1.27 0.30 -2.33; Co 2.50 -1.78 -1.91; Co -2.51 -1.78 -1.92; Co 0.00 2.43 -2.73"}, "saddle of the descent by a hop": {"energy_over_the_terrace_site_eV": 0.381, "nearest_neighbours_A": "2 Co at 2.60", "distance_beyond_the_edge's_row_A": 1.27, "height_over_the_edge's_row_A": 1.9, "most_displaced_atom_of_the_slab": "Co, by 0.02 Å", "adatom's_Bader_charge_e": -0.06, "adatom's_Hirshfeld_moment_muB_along_the_top_layer's": -0.01, "change_in_the_work_function_eV": -0.26, "adatom's_rough_share_of_the_motion_along_the_path": 0.99, "atoms_around_the_adatom_A": "Ag 0.00 0.00 0.00; Co 1.26 0.87 -2.10; Co -1.26 0.87 -2.10; Co 0.00 2.96 -2.49; Co -1.26 -1.02 -3.67; Co 1.26 -1.02 -3.67"}, "saddle of the descent by exchange": {"energy_over_the_terrace_site_eV": 0.665, "nearest_neighbours_A": "1 Co at 2.63, 1 Co at 2.65, 1 Co at 2.70, 1 Co at 2.89", "distance_beyond_the_edge's_row_A": -0.49, "height_over_the_edge's_row_A": 1.72, "most_displaced_atom_of_the_slab": "Co, by 1.40 Å, with its neighbours 1 Co at 2.21, 1 Co at 2.31, 1 Co at 2.48, 1 Co at 2.58, 1 Ag at 2.63 Å", "adatom's_Bader_charge_e": -0.15, "adatom's_Hirshfeld_moment_muB_along_the_top_layer's": 0.03, "change_in_the_work_function_eV": -0.24, "adatom's_rough_share_of_the_motion_along_the_path": 0.23, "atoms_around_the_adatom_A": "Ag 0.00 0.00 0.00; Co -0.83 -2.01 -1.49; Co 1.15 1.32 -1.99; Co -1.37 1.28 -1.95; Co 2.32 -0.75 -1.55; Co -2.74 -0.70 -1.53; Co 1.14 -0.58 -3.60; Co -1.33 -0.58 -3.57; Co -0.11 3.42 -2.41"}, "site at the step's foot": {"energy_over_the_terrace_site_eV": -0.329, "nearest_neighbours_A": "1 Co at 2.69, 2 Co at 2.72, 2 Co at 2.76", "distance_beyond_the_edge's_row_A": 2.43, "height_over_the_edge's_row_A": 0.32, "most_displaced_atom_of_the_slab": "Co, by 0.04 Å", "adatom's_Bader_charge_e": -0.07, "adatom's_Hirshfeld_moment_muB_along_the_top_layer's": 0.01, "change_in_the_work_function_eV": -0.18, "atoms_around_the_adatom_A": "Ag 0.00 0.00 0.00; Co 0.00 -1.73 -2.05; Co 1.28 0.43 -2.37; Co -1.28 0.43 -2.37; Co 1.26 2.33 -0.78; Co -1.26 2.33 -0.78; Co 2.51 -1.71 -2.02; Co -2.51 -1.70 -2.02; Co 0.00 2.57 -2.84"}, "saddle along the step's foot": {"energy_over_the_terrace_site_eV": -0.196, "nearest_neighbours_A": "1 Co at 2.59, 1 Co at 2.76, 2 Co at 2.77", "distance_beyond_the_edge's_row_A": 2.77, "height_over_the_edge's_row_A": 0.28, "most_displaced_atom_of_the_slab": "Co, by 0.08 Å", "adatom's_Bader_charge_e": -0.03, "adatom's_Hirshfeld_moment_muB_along_the_top_layer's": 0.01, "change_in_the_work_function_eV": -0.22, "adatom's_rough_share_of_the_motion_along_the_path": 0.96, "atoms_around_the_adatom_A": "Ag 0.00 0.00 0.00; Co 0.00 0.79 -2.47; Co -1.26 -1.37 -2.05; Co 1.26 -1.37 -2.05; Co 0.00 2.64 -0.83; Co -2.52 0.76 -2.38; Co 2.52 0.76 -2.38; Co -2.50 2.65 -0.81; Co 2.51 2.65 -0.81; Co 0.00 -3.49 -1.62"}}, "clean_surface": {"work_function_eV": {"RPBE": 4.56, "r²SCAN+rVV10": 4.88}, "largest_Hirshfeld_moment_of_an_atom_muB": {"RPBE": 1.95, "r²SCAN+rVV10": 1.96}}, "free_atom": {"moment_muB": {"RPBE": 1.0, "r²SCAN+rVV10": 1.0}}, "run_times": ["r²SCAN+rVV10 relaxation of a bulk metal in the DFT code (1 atoms): 13 s on 8 vCPUs (AMD EPYC).", "r²SCAN+rVV10 relaxation of a clean slab (80 atoms): 780 s on 16 vCPUs (AMD EPYC).", "RPBE relaxation of a bulk metal in the DFT code (1 atoms): 6 s on 8 vCPUs (AMD EPYC).", "RPBE relaxation of a clean slab, 2 runs (80 atoms): 115 to 316 s each on 16 vCPUs (AMD EPYC, AMD EPYC 9755).", "search for sites and paths on the learned potential PET-OMat-S v1.0.0 (81 atoms): 95 s on 8 vCPUs (Intel Xeon).", "RPBE single points that steer the search in the DFT code, 6 runs (81 atoms): 14 to 24 s each on one H100.", "search for sites and paths on the learned potential PET-OMat-S v1.0.0, corrected to the DFT points so far, 3 runs (81 atoms): 146 to 185 s each on 8 vCPUs (AMD EPYC, Intel Xeon).", "RPBE points that settle a minimum, and its search for lower states, in the DFT code, 5 runs (81 atoms): 28 to 60 s each on one H100.", "RPBE points that settle a saddle, and its search for lower states, in the DFT code, 4 runs (81 atoms): 45 to 68 s each on one H100.", "RPBE single point of a clean slab, with the search for lower states, in the DFT code (80 atoms): 1,162 s on 16 vCPUs (Intel Xeon).", "RPBE states of a free atom in the DFT code (1 atoms): 10 s on 8 vCPUs (AMD EPYC).", "RPBE single points for the adatom's vibrations in the DFT code, 6 runs (81 atoms): 27 to 37 s each on one H100.", "r²SCAN+rVV10 single point of a clean slab, with the search for lower states, in the DFT code (80 atoms): 1,119 s on 16 vCPUs (AMD EPYC).", "r²SCAN+rVV10 states of a free atom in the DFT code (1 atoms): 31 s on 8 vCPUs (AMD EPYC).", "r²SCAN+rVV10 points that settle a minimum, and its search for lower states, in the DFT code, 3 runs (81 atoms): 47 to 62 s each on one H100.", "r²SCAN+rVV10 points that settle a saddle, and its search for lower states, in the DFT code, 4 runs (81 atoms): 49 to 94 s each on one H100."]}